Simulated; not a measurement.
{"formula": "Sc6PdGe2", "space_group": "P-62m", "property": "a calculation that gave no result", "of": {"calculation": "magnetocrystalline anisotropy", "settings": {"functional": "r2SCAN", "self-consistent": false}}, "method": {"name": "magnetocrystalline anisotropy, for the crystal as relaxed in r²SCAN", "program": "dft"}, "notes": ["The remaining notes are on the crystal's structure and ground state.", "r²SCAN can give a metal moments that are too large, or that the real one lacks, and can choose the wrong order."], "structure": {"cell": {"a": 7.45, "c": 3.892}, "sites": [["Sc", "3f", 0.4075, 0, 0], ["Sc", "3g", 0.7426, 0, 0.5], ["Pd", "1a", 0, 0, 0], ["Ge", "2d", "1/3", "2/3", 0.5]], "relaxed_in": "r²SCAN", "starting_structure": "a calculated one from the Open Quantum Materials Database"}, "ground_state": {"method": "r²SCAN", "program": "dft", "energy_above_hull_meV_per_atom": 62, "magnetic_order": "ferromagnetic"}, "notes_on_the_results": {"notes": ["The anisotropy is not settled, since the spins' response to spin–orbit coupling could not be solved."]}, "run_times": {"this_calculation": ["r²SCAN single point with force-theorem magnetic anisotropy, stopped by an error (9 atoms, 250 k-points, spin-polarised): 56 s on 16 vCPUs (Intel Xeon)."]}}